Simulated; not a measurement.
{"formula": "Li2SrTiO4", "space_group": "P3_121", "property": "relaxed structure and formation energy", "method": {"name": "r²SCAN", "program": "dft", "known_error": "On oxides and halides in our tests, it missed measured formation enthalpies by 0.07 eV per atom and volumes by 1% on average. Its competing phases and elements may have used any of our builds. Put on one zero, their energies agreed within 0.13 meV per atom in nine of ten, but about one magnetic run in fifty ended in another state."}, "notes": ["A learned potential took the relaxation's first steps, and DFT finished it. No distortion of lower symmetry was looked for, except any that an order of spins or orbitals brings, so the crystal may be unstable against one.", "The hull is built from a list of measured and predicted phases of these elements, in the same method. Most of those were relaxed by a learned potential and then loosely by DFT, which in a few left the potential's cell as it was.", "In our tests the cohesive energies of 22 transition metals missed by 0.4 eV per atom on average, and a compound carries its elements' errors in proportion.", "A label such as O1 counts that element's sites, in the structure's order.", "The formation energy is relative to bcc Li, fcc Sr (ferromagnetic in r²SCAN, unlike the real metal; the moments lower that metal by about 8 meV per Sr atom), ω-Ti (lower in r²SCAN than its usual form) and O₂ molecules.", "In a wide-gap oxide of Ti, V, Nb, Ta, Mo or W, the gap in r²SCAN is typically 0 to 15% below the measured edge of absorption, by our tests."], "values": {"formation_energy_eV_per_atom": -2.926, "energy_above_hull_meV_per_atom": 0, "cohesive_energy_eV_per_atom": 5.55, "band_gap_eV": 4.87, "gap_is_direct": false, "least_direct_gap_eV": 5.06, "density_g_per_cm3": 3.6, "volume_Å3_per_atom": 12.29, "magnetic_order": "none", "dimensions_of_bonding": 3, "is_polar": false, "nearest_neighbours_Å": {"Ti–O": 1.81, "Li–O": 1.93, "Sr–O": 2.6}, "neighbours": {"Li": "4 O at 1.93 to 2.00 Å [LiO₄, with angles of 96 to 133°]", "Sr": "8 O at 2.60 to 2.69 Å", "Ti": "4 O (2 at 1.81 and 2 at 1.83 Å) [TiO₄ tetrahedron, angles 105 to 116°]", "O1": "1 Ti at 1.81 Å, 2 Li at 1.94 and 1.99 Å and 2 Sr at 2.68 and 2.69 Å", "O2": "1 Ti at 1.83 Å, 2 Li at 1.93 and 2.00 Å and 2 Sr at 2.60 and 2.67 Å"}, "shortest_distances_of_other_pairs_Å": {"Li–Sr": 2.85, "Li–Ti": 3.07, "Sr–Ti": 3.37, "Li–Li": 3.5}, "lowest_mixture_of_other_formulas": [{"formula": "Li4TiO4", "space_group": "Cmcm", "share_of_atoms": 0.562, "formation_energy_eV_per_atom": -2.585, "structure_is_from": "the Materials Project"}, {"formula": "Sr2TiO4", "space_group": "I4/mmm", "share_of_atoms": 0.438, "formation_energy_eV_per_atom": -3.346, "structure_is_from": "the Materials Project"}], "energy_above_that_mixture_meV_per_atom": -8}, "structure": {"cell": {"a": 5.163, "c": 12.777}, "sites": [["Li", "6c", 0.0694, 0.4165, 0.4209], ["Sr", "3a", 0.4171, 0, "1/3"], ["Ti", "3b", 0.282, 0, "5/6"], ["O", "6c", 0.0462, 0.5108, 0.0527], ["O", "6c", 0.0925, 0.762, 0.4991]], "relaxed_in": "r²SCAN", "before_relaxation": {"source": "a guess, made by putting other elements into another crystal's structure, and relaxing or resizing it with learned potentials", "space_group": "P3_121", "cell": {"a": 5.166, "c": 12.777}, "sites": [["Li", "6c", 0.0717, 0.4175, 0.4208], ["Sr", "3a", 0.4188, 0, "1/3"], ["Ti", "3b", 0.28, 0, "5/6"], ["O", "6c", 0.0467, 0.5095, 0.053], ["O", "6c", 0.0947, 0.7652, 0.4988]]}}, "notes_on_the_results": {"notes": ["Through its 4 O, Li shares a face with 1 Sr, edges with 2 Sr, and corners with 4 Li (Li–O–Li 126 to 130°), 1 Sr and 4 Ti. Through its 8 O, Sr shares faces with 2 Li, edges with 4 Li and 2 Ti, and corners with 2 Li, 8 Sr and 4 Ti. Through its 4 O, Ti shares edges with 2 Sr, and corners with 8 Li and 4 Sr.", "Another structure of this formula, one from Alexandria in space group I-42m, lies 8 meV per atom above the crystal.", "The relaxed crystal is itself among the listed phases, one built by analogy with a form of Li₂SrSiO₄.", "No moments survive from a start with parallel spins.", "The band gap is indirect, from M to Γ. The least direct gap lies at a point near k = (0, 0, 0.11). Here k is in the reciprocal axes of the conventional cell."]}, "run_times": {"relaxation_and_ground_state": ["The learned potential PET-MAD, first guess at the structure, which DFT may not use (24 atoms): 13 s on 4 vCPUs (AMD EPYC).", "r²SCAN single point, 2 runs (24 atoms): 13 s (50 k-points, spin-polarised) and 23 s (144 k-points) on 4 vCPUs (AMD EPYC).", "r²SCAN relaxation (24 atoms, 50 k-points, 4 steps): 11 s on 16 vCPUs (AMD EPYC).", "r²SCAN single point with band energies, 2 runs (24 atoms, 50 k-points): 11 s (bands at 25 k-points) and 12 s (bands at 51 k-points) on 16 vCPUs (AMD EPYC).", "Together these used 12 vCPU-minutes."]}}